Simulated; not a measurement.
{"material": "amorphous SiO₂/largely crystalline HfO₂ with an oxide layer of 50% Dy and 50% Sr", "family": "dipole layers between amorphous silica and largely crystalline hafnia", "design": {"dopant": "Dy", "codopant": "Sr", "share": 50}, "added_cations_1e14_per_cm2": {"Dy": 3.63, "Sr": 3.63}, "method": "Learned potentials made this structure. NEP89 quenched the two films, and PET-MAD relaxed them, and then, with every mass set to 25 u, melted the middle of the stack at 5000 K, held it at 3200 K for 4.5 ps, cooled it to 1400 K in 9 ps and then to 100 K, and relaxed it. r²SCAN in our DFT code at 500 eV (PAW, Γ point, dipole correction) then relaxed it for up to 12 steps, towards 0.12 eV/Å. Atoms tagged 0 stayed where the potentials put them, and those tagged 2 moved as one body. The undoped stacks' and crystalline oxides' values were calculated beforehand in our DFT code, with the same PAW files. A threshold shift is the vacuum step of a blank, which is the same stack with a layer of HfO₂, less this stack's. The learned potential is poor for open 4f shells, so it melted Y in place of Dy, and only the DFT relaxation tells the two apart. There Dy is trivalent, with its 4f electrons held in the core, so their levels are left out of the gap.", "check_against_measurements": "This method missed its check: for six elements, differences between mean shifts were 0.32 V off, where 0.25 was allowed and predicting no change gives 0.44. That supports a large change's direction, and not its size. The other quantities are unchecked. Measured with Dy alone, in other stacks: about −0.25 V from a 1 nm cap, of which an unknown share reached the interface (Van Elshocht et al., Journal of Vacuum Science and Technology B 27, 209, 2009). Measured with Sr alone, in other stacks: the most negative of five caps of unknown dose (Kirsch et al., Applied Physics Letters, 2008), whose shifts were 0.25 to 0.6 V in size (Sivasubramani et al., VLSI Symposium 2007).", "limits": "There is no silicon channel, gate metal or fixed charge, and the layer was put at the interface by hand. The potentials have no explicit long-range electrostatics. PET-MAD's energies favour large dipoles more than r²SCAN's do, so it probably exaggerates differences between layers. The slab's free faces can set its gap. The melt's height is fixed by an assumed volume for each oxide, which the added thickness mostly repeats.", "note": "This is one small glass. Its step scatters from glass to glass by 0.6 to 1.2 V, depending on the layer, so only the mean of many is a prediction. A state's shares are as our DFT code divides it among the atoms, and another division would give other shares.", "caution": "Some of these results are doubtful; see the notes after them.", "zero_of_the_shifts": "The blank only adds HfO₂ to HfO₂, which should shift nothing, yet its vacuum step lies 0.26 ± 0.05 V from that of the stack with no layer, for an unknown cause. So the zero of these shifts is unsure by about that much, and those from the blank were mostly more negative than the measured ones.", "threshold_shift_of_all_cells_V": {"mean": -0.905, "standard_error": 0.085, "cells": 127, "mean_from_the_stack_with_no_layer": -0.65}, "r2SCAN": {"vacuum_step_hafnia_less_silica_eV": -0.757, "slab_gap_eV": 3.795, "highest_filled_state_shares": {"O": 0.93, "Si": 0.0, "Hf": 0.04, "Sr": 0.0, "Dy": 0.02}, "lowest_empty_state_shares": {"O": 0.63, "Si": 0.07, "Hf": 0.03, "Sr": 0.11, "Dy": 0.16}, "threshold_shift_V": -0.903, "largest_force_left_eV_per_angstrom": 0.111, "dopants": {"Dy": {"effective_coordination_number": 5.23, "oxygen_bond_angstrom": 2.269, "share_of_its_oxygens_on_Si": 0.56, "share_of_its_oxygens_on_Hf": 0.5}, "Sr": {"effective_coordination_number": 4.31, "oxygen_bond_angstrom": 2.471, "share_of_its_oxygens_on_Si": 0.39, "share_of_its_oxygens_on_Hf": 0.72}}, "Si_O_Si_bridges": 42, "oxygens_on_one_Si": 12, "O_O_bonds": 0}, "structure_from_the_learned_potentials": {"cell_angstrom": [10.5, 10.5, 29.0], "elements": "O O O O O O Si O O O O Si O Si O O O O O O Si Si O O O Si O O Si Si O O Si O O O Si Si O O O Si O Si O Si O O O O O Si Si Si O O Si Si O Si O Si O Si O O O Si O O O Si O Hf Hf O O Hf O Hf Hf O O Hf O O Hf O O O O O Hf Hf Hf O O O O O O Hf O Hf O O O Hf O Hf O Hf Hf Hf O O Hf O O O O O O Hf O O O O O O O O Hf O O O Hf Hf O O Hf Hf O O Sr O O O O Dy O O O O Sr Sr Dy O Dy Dy O Sr", "tags": "011100101001001010101011100101000010110010110100011001110010010011011101122211221122222221111111222122221222111221111121211112221121122121222111111111111111111111", "positions_angstrom": [[5.513, 0.102, 5.462], [9.559, 0.72, 9.745], [10.067, 6.778, 12.132], [6.343, 7.063, 10.248], [1.048, 9.253, 6.226], [4.401, 6.578, 8.35], [4.369, 3.474, 9.609], [0.268, 1.223, 5.421], [7.596, 1.731, 11.324], [9.171, 1.807, 7.407], [7.974, 6.078, 5.293], [5.202, 1.75, 13.96], [6.774, 4.021, 6.271], [9.333, 6.546, 8.035], [9.979, 1.731, 12.172], [2.059, 8.61, 8.539], [8.914, 9.824, 11.848], [5.366, 3.629, 8.353], [9.555, 6.534, 9.643], [2.837, 3.448, 8.913], [5.221, 7.619, 9.317], [8.251, 4.642, 6.072], [4.441, 4.524, 10.88], [5.824, 5.56, 13.022], [7.094, 7.393, 14.542], [6.03, 10.327, 8.476], [4.247, 4.987, 6.308], [6.268, 10.494, 10.062], [10.263, 1.562, 8.56], [2.45, 8.569, 10.07], [8.074, 7.434, 7.48], [4.642, 2.486, 6.054], [9.298, 1.867, 5.787], [9.106, 3.44, 5.35], [0.98, 3.125, 13.808], [2.879, 0.58, 5.961], [6.085, 1.252, 11.062], [4.549, 4.627, 12.507], [4.71, 0.629, 7.936], [7.489, 8.835, 5.366], [4.721, 3.178, 13.263], [4.408, 0.924, 6.346], [1.439, 7.453, 10.682], [1.006, 2.049, 12.654], [7.22, 0.104, 7.423], [2.973, 6.752, 14.0], [5.75, 8.758, 8.239], [9.016, 5.047, 7.461], [2.831, 7.26, 6.405], [1.596, 0.611, 13.197], [2.094, 9.849, 10.972], [1.318, 0.357, 6.342], [1.547, 7.996, 7.132], [1.53, 3.49, 9.987], [4.423, 7.042, 14.732], [1.059, 4.948, 10.521], [7.268, 7.373, 6.046], [4.265, 6.544, 6.728], [6.295, 5.391, 15.722], [5.257, 3.793, 6.74], [1.049, 0.831, 7.878], [5.869, 6.331, 14.49], [5.643, 7.14, 6.086], [7.098, 10.354, 5.811], [4.933, 2.149, 10.396], [4.036, 8.313, 10.302], [0.276, 7.023, 7.415], [8.992, 0.832, 11.266], [3.251, 5.46, 13.017], [0.263, 2.964, 9.162], [8.124, 0.929, 5.149], [0.26, 6.328, 10.755], [2.204, 1.978, 20.131], [0.479, 1.9, 23.42], [0.48, 7.155, 23.418], [5.732, 3.053, 23.842], [0.402, 9.773, 18.325], [7.631, 5.921, 19.668], [9.234, 8.305, 23.843], [9.231, 9.74, 22.315], [0.59, 0.782, 19.687], [9.158, 9.947, 20.213], [2.225, 8.303, 23.845], [7.479, 7.156, 23.423], [7.479, 0.651, 21.834], [3.979, 0.651, 21.832], [2.23, 4.489, 22.322], [5.73, 8.304, 23.851], [9.23, 5.862, 23.792], [7.316, 7.369, 18.22], [4.254, 2.359, 18.668], [0.552, 4.453, 18.138], [9.226, 8.656, 18.537], [2.235, 8.613, 18.449], [7.635, 0.819, 19.63], [9.206, 4.64, 20.132], [7.483, 3.377, 22.027], [3.98, 5.902, 21.837], [0.483, 5.894, 21.839], [9.748, 5.903, 15.67], [0.481, 3.368, 22.029], [3.979, 7.153, 23.423], [5.727, 0.613, 23.789], [2.229, 9.738, 22.313], [7.985, 4.959, 17.844], [0.48, 8.618, 22.02], [2.232, 5.861, 23.793], [5.731, 4.494, 22.317], [7.855, 10.177, 17.982], [3.863, 0.783, 19.726], [9.29, 7.17, 19.919], [5.729, 9.741, 22.319], [9.234, 4.491, 22.321], [8.014, 6.467, 16.356], [4.112, 7.717, 18.601], [9.56, 2.823, 16.356], [2.405, 3.319, 18.501], [5.757, 10.406, 19.98], [2.228, 3.05, 23.85], [7.361, 2.338, 18.357], [3.98, 3.376, 22.032], [2.572, 3.022, 16.401], [2.203, 4.68, 20.194], [3.848, 6.032, 19.653], [3.659, 4.922, 18.073], [9.229, 0.61, 23.787], [3.981, 8.624, 22.034], [0.479, 0.644, 21.835], [5.763, 5.201, 20.056], [9.442, 1.947, 19.719], [7.479, 5.903, 21.839], [1.087, 1.696, 17.925], [0.441, 7.737, 15.822], [9.23, 3.052, 23.847], [5.728, 5.862, 23.791], [2.07, 7.169, 19.929], [7.48, 1.907, 23.416], [0.495, 5.943, 19.632], [7.479, 8.625, 22.032], [2.228, 0.608, 23.785], [3.979, 1.903, 23.418], [9.212, 3.331, 18.23], [2.266, 9.891, 20.157], [10.419, 9.041, 14.465], [7.73, 7.474, 11.989], [2.028, 8.883, 16.379], [1.844, 2.567, 11.303], [3.52, 10.34, 17.92], [9.008, 8.274, 16.515], [3.428, 10.102, 12.706], [2.604, 8.154, 13.251], [0.508, 7.281, 17.95], [5.46, 0.78, 12.524], [6.422, 1.821, 14.962], [8.524, 0.766, 15.741], [5.658, 9.091, 17.583], [2.351, 0.804, 16.283], [3.985, 0.837, 14.56], [0.42, 8.95, 12.458], [0.786, 4.169, 15.634], [1.778, 6.309, 14.993], [5.612, 3.589, 17.171]]}, "structure_after_r2SCAN": {"cell_angstrom": [10.5, 10.5, 29.0], "elements": "O O O O O O Si O O O O Si O Si O O O O O O Si Si O O O Si O O Si Si O O Si O O O Si Si O O O Si O Si O Si O O O O O Si Si Si O O Si Si O Si O Si O Si O O O Si O O O Si O Hf Hf O O Hf O Hf Hf O O Hf O O Hf O O O O O Hf Hf Hf O O O O O O Hf O Hf O O O Hf O Hf O Hf Hf Hf O O Hf O O O O O O Hf O O O O O O O O Hf O O O Hf Hf O O Hf Hf O O Sr O O O O Dy O O O O Sr Sr Dy O Dy Dy O Sr", "tags": "011100101001001010101011100101000010110010110100011001110010010011011101122211221122222221111111222122221222111221111121211112221121122121222111111111111111111111", "positions_angstrom": [[5.513, 0.102, 5.462], [9.555, 0.672, 9.694], [10.111, 6.844, 12.114], [6.366, 7.016, 10.187], [1.048, 9.253, 6.226], [4.401, 6.578, 8.35], [4.361, 3.492, 9.598], [0.268, 1.223, 5.421], [7.617, 1.771, 11.243], [9.171, 1.807, 7.407], [7.974, 6.078, 5.293], [5.233, 1.842, 13.881], [6.774, 4.021, 6.271], [9.333, 6.546, 8.035], [10.013, 1.556, 12.131], [2.059, 8.61, 8.539], [8.797, 9.779, 11.726], [5.366, 3.629, 8.353], [9.568, 6.548, 9.639], [2.837, 3.448, 8.913], [5.231, 7.612, 9.309], [8.251, 4.642, 6.072], [4.42, 4.577, 10.821], [5.792, 5.681, 12.902], [7.019, 7.599, 14.346], [6.03, 10.327, 8.476], [4.247, 4.987, 6.308], [6.26, 10.508, 10.055], [10.263, 1.562, 8.56], [2.484, 8.593, 10.061], [8.074, 7.434, 7.48], [4.642, 2.486, 6.054], [9.298, 1.867, 5.787], [9.106, 3.44, 5.35], [0.864, 3.161, 13.696], [2.879, 0.58, 5.961], [6.095, 1.288, 11.028], [4.535, 4.708, 12.439], [4.71, 0.629, 7.936], [7.489, 8.835, 5.366], [4.747, 3.263, 13.181], [4.408, 0.924, 6.346], [1.468, 7.474, 10.646], [1.006, 2.041, 12.604], [7.22, 0.104, 7.423], [2.928, 6.833, 13.885], [5.75, 8.758, 8.239], [9.016, 5.047, 7.461], [2.831, 7.26, 6.405], [1.674, 0.671, 13.21], [2.138, 9.897, 10.935], [1.318, 0.357, 6.342], [1.547, 7.996, 7.132], [1.526, 3.502, 9.968], [4.381, 7.206, 14.568], [1.061, 4.961, 10.502], [7.268, 7.373, 6.046], [4.265, 6.544, 6.728], [6.286, 5.582, 15.556], [5.257, 3.793, 6.74], [1.049, 0.831, 7.878], [5.826, 6.504, 14.338], [5.643, 7.14, 6.086], [7.098, 10.354, 5.811], [4.936, 2.18, 10.385], [4.064, 8.316, 10.295], [0.276, 7.023, 7.415], [8.949, 0.788, 11.193], [3.221, 5.515, 12.946], [0.243, 2.966, 9.167], [8.124, 0.929, 5.149], [0.292, 6.358, 10.745], [2.216, 2.189, 19.866], [0.507, 2.133, 23.153], [0.508, 7.388, 23.152], [5.76, 3.286, 23.575], [0.421, 9.994, 18.024], [7.646, 6.158, 19.422], [9.261, 8.538, 23.576], [9.258, 9.973, 22.048], [0.608, 0.987, 19.42], [9.194, 10.172, 19.949], [2.252, 8.536, 23.578], [7.507, 7.389, 23.157], [7.507, 0.884, 21.567], [4.007, 0.884, 21.565], [2.258, 4.722, 22.055], [5.758, 8.537, 23.584], [9.258, 6.095, 23.525], [7.312, 7.621, 18.01], [4.265, 2.558, 18.41], [0.557, 4.673, 17.874], [9.241, 8.885, 18.304], [2.27, 8.813, 18.176], [7.649, 1.053, 19.396], [9.234, 4.868, 19.877], [7.511, 3.61, 21.76], [4.007, 6.135, 21.57], [0.51, 6.126, 21.572], [9.706, 6.107, 15.434], [0.509, 3.601, 21.763], [4.007, 7.386, 23.156], [5.754, 0.846, 23.522], [2.256, 9.971, 22.046], [8.008, 5.202, 17.615], [0.507, 8.85, 21.753], [2.26, 6.093, 23.526], [5.759, 4.726, 22.051], [7.884, 10.436, 17.729], [3.873, 0.993, 19.468], [9.318, 7.396, 19.67], [5.757, 9.974, 22.052], [9.261, 4.724, 22.054], [7.997, 6.686, 16.154], [4.14, 7.925, 18.298], [9.497, 3.019, 16.153], [2.427, 3.529, 18.242], [5.773, 10.615, 19.716], [2.255, 3.283, 23.583], [7.335, 2.634, 18.253], [4.008, 3.609, 21.766], [2.564, 3.218, 16.152], [2.23, 4.902, 19.92], [3.88, 6.245, 19.371], [3.692, 5.127, 17.804], [9.256, 0.843, 23.52], [4.008, 8.857, 21.767], [0.507, 0.877, 21.568], [5.783, 5.427, 19.804], [9.468, 2.154, 19.476], [7.506, 6.136, 21.572], [1.064, 1.935, 17.676], [0.426, 7.91, 15.623], [9.258, 3.285, 23.58], [5.756, 6.095, 23.524], [2.101, 7.386, 19.651], [7.508, 2.14, 23.149], [0.519, 6.161, 19.378], [7.507, 8.858, 21.766], [2.256, 0.841, 23.519], [4.006, 2.136, 23.151], [9.207, 3.548, 18.028], [2.282, 10.098, 19.888], [10.378, 9.25, 14.289], [7.763, 7.468, 11.904], [2.043, 9.051, 16.105], [1.836, 2.558, 11.261], [3.502, 10.56, 17.655], [8.997, 8.483, 16.288], [3.454, 10.122, 12.705], [2.517, 8.202, 13.114], [0.509, 7.495, 17.703], [5.499, 0.827, 12.491], [6.473, 1.928, 14.852], [8.645, 0.88, 15.471], [5.675, 9.364, 17.324], [2.289, 0.991, 16.04], [4.024, 0.942, 14.491], [0.391, 9.06, 12.315], [0.725, 4.33, 15.464], [1.752, 6.414, 14.894], [5.642, 3.741, 16.935]]}, "notes_on_the_results": {"known_limit": "Where our DFT code holds a lanthanide's 4f shell in the core, it uses pslibrary's PAW files with an added f projector. That projector was set by agreement with VASP, so a repeat in VASP isn't wholly independent. "}, "run_times": ["melt and quench of 2 cells with the learned potential PET-MAD, 64 runs (162 atoms): 2,756 to 5,917 s each on 4 vCPUs (AMD EPYC, Intel Xeon).", "r²SCAN relaxation in our DFT code, 128 runs (162 atoms): 117 to 657 s each on 16 vCPUs (AMD EPYC, Intel Xeon).", "HSE06 single point in our DFT code, 3 runs (162 atoms): 577 to 1,061 s each on 16 vCPUs (AMD EPYC, Intel Xeon)."]}